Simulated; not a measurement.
{"title": "A matched pair for the selective deposition of C-doped Si: SiH₃Me, with no inhibitor, on bare SiGe and on SiO₂", "precursor": "SiH₃Me [methylsilane]", "series": ["Selective deposition: SiH₃Me [methylsilane], with no inhibitor, on two surfaces. The first is each member in turn, and the second is amorphous SiO₂ with 4.1 OH per nm²", "Selective deposition: each precursor, with no inhibitor, on two surfaces. The first is bare Si₀.₅Ge₀.₅(100), with buckled dimers (p(2×2)), and the second is amorphous SiO₂ with 4.1 OH per nm²"], "method": "Plane-wave PAW DFT, on periodic slabs. Learned potentials quenched any glass and proposed the poses and paths, and r²SCAN+rVV10 refined the lowest, so it gives the structures, bond lengths and charges. The other functionals' energies are single points on those structures, with hybrids only where the slab has a gap. A lower pose or path may exist, and only a few sorts of first reaction were searched.", "known_errors": "Such calculations failed our test of whether they predict a measured selectivity. A kinetic rule, which we fixed beforehand, turned their energies into a call of growth on one surface, on the other, or with no selectivity. It was right for 22 of 50 published cases (44%), where always saying “no selectivity” is right for 25. Of the 25 selective cases it got 6 and had 3 backwards, and it called 9 of the other 25 selective. Where all the functionals agreed it was right for 19 of 38. On 24 further cases it got 11, as does that same guess. This tests the slabs, the energies and that rule together, and says nothing of any one energy's accuracy. The simpler comparisons of rates that are given here weren't tested themselves, and neither they nor the methods' agreement should be read as a forecast of whether or where a film grows. Each surface is one small, ideal patch, which is taken to stay as it is. A rate is that of the most reactive site that was found, however scarce, so a face with few such sites can seem as reactive as one with many. Steps, grain boundaries, dirt, later reactions, the precursor's decomposition in the gas and the growth of nuclei are left out, so a ratio of first steps' rates isn't a film's selectivity. This method's transition states missed our check against measurements: r²SCAN+rVV10 put 18 of 19, mostly of small molecules on silicon and metals, lower against the gas than experiments do, and was off by 0.38 eV on average (76% of their mean size, or 3.7 decades in a rate at 250 °C), and rev-vdW-DF2 by 0.30 eV (59%). A second check judged r²SCAN+rVV10's mean errors by pass marks that we fixed beforehand. Its measurements are mostly of small molecules, and its desorptions mostly of weakly bound ones, near 200 K. The 55 free-energy barriers to desorption from metals were 22% off, mostly too high, which passes, but is no better than guessing one value for all (rev-vdW-DF2 was 30% off, mostly too low, and misses). Without Au and Ag r²SCAN+rVV10's error is 32%, which would miss. The 31 on bare oxides and graphite were 18% off, which passes (rev-vdW-DF2 was 29% off, and misses). The 20 prefactors of desorption were 1.5 decades off, mostly too high, which only just passes, but is no better than guessing one value for all. The 16 free-energy barriers to a first reaction on metals were 26% off, mostly too low, which misses (rev-vdW-DF2 was 26% off, mostly too low, and misses). The 14 free-energy barriers to a layer's decomposition on metals were 51% off, mostly too high, which misses, and is no better than guessing one value for all (rev-vdW-DF2 was 50% off, and misses). The worst was four times too high, in a perfect layer that left its fragments no free site, and 3 more layers gave no value. The 10 chances that a precursor reacts at a collision were 4.2 decades off, too high in 8, which misses, and is no better than guessing one value for all (rev-vdW-DF2 was 4.0 decades off, too high in 8, and misses). About half of those references are our estimates from the dose that saturates a face, whereas the calculation is for its best site. The 12 chances that H₂ or CH₄ reacts at a collision with a metal were 1.6 decades off, too high in 12, which passes (rev-vdW-DF2 was 1.0 decades off, too high in 10, and passes). The 43 full layers' densities were 27% off, which misses. On metals the outcome was right for 42 of 43 molecules that react on heating, and 18 of 27 that leave whole, which misses. Another 5 of its slowest cases hadn't ended. No rate was checked for a precursor of Mo, Ru or Hf, on a native oxide, or for any precursor on a layer. The SiO₂ slab isn't in its lowest form. The values here count from the slab as it was prepared, unless they say otherwise.", "definitions": "Energies are electronic ones, in eV, with no zero-point term. A binding energy, a top and a reaction energy count from the surface and the molecule apart, and are negative where they lie lower. A reaction's top is its highest saddle, or what stands in for one, and its products may lie higher still. Its barrier is that top above the whole molecule's bound state, as it's given. No barrier was searched between that state and the gas or a path's start, so the desorption barrier is taken as the binding's size. A reaction's values are those of the site where its path was followed, and its product may lie lower at another. A table of the fastest reaction's rates takes each method's own fastest at each temperature. A star marks what is bound to the surface, and ·H a molecule or ligand that has taken up a hydrogen.", "rates": {"about": "Rates are by transition-state theory, from each named method's energies on r²SCAN+rVV10's structures, with a value for each temperature. The spread is the range of the methods' logarithms. rev-vdW-DF2 and optB88-vdW are close kin, so their agreement shows little. Gases are ideal, with their translation, rigid rotation, symmetry number and spin. Calculated vibrations are r²SCAN+rVV10's harmonic ones, of the whole molecule and of the surface's light atoms that it engages. A small imaginary one counts as real, and any under 50 cm⁻¹ is raised to that. Every site is taken to cover 0.2 nm², to match the calculated one, to ignore its neighbours and to trap each molecule that strikes it while it's empty. Desorption follows from that by detailed balance. “At once” marks a constant over kT/h, about 10¹³ s⁻¹, where this theory fails and no spread is given. A reaction's rate is how fast an unreacted site is converted for good, if that were its only reaction. A product can fall back until its by-product leaves, or until a further step uses it up, which is assumed to take a second. Only the time that a site spends unreacted is counted, so a rate can exceed that step's. The rate includes the wait for a molecule, so it can't exceed the collisions, and methods that all reach that limit may still differ on the barrier. Tunnelling, other conformers and a weakly bound molecule's free gliding are left out, so the spread isn't the whole error. These are single steps on an ideal face, and not rates of growth.", "celsius": [400, 500, 600], "pressures_Pa": {"precursor": 10}}, "surfaces": {"bare SiGe": {"is": "bare Si₀.₅Ge₀.₅(100), with buckled dimers (p(2×2))", "note": "The alloy is one random arrangement, with each layer half Ge and every dimer Si–Ge, whereas Ge gathers at a real face.", "slab's_band_edges_from_the_vacuum_eV": {"r²SCAN+rVV10": {"highest_filled": -5.3, "lowest_empty": -4.73}, "HSE06-D3(BJ)": {"highest_filled": -5.44, "lowest_empty": -4.52}}}, "SiO₂": {"is": "amorphous SiO₂ with 4.1 OH per nm²", "note": "This is one patch of 1.5 nm² of one glass, whose sites differ from each other and from other patches'. It has strained small rings, and hollows about 5 Å deep.", "slab's_band_edges_from_the_vacuum_eV": {"r²SCAN+rVV10": {"highest_filled": -8.15, "lowest_empty": -1.93}, "HSE06-D3(BJ)": {"highest_filled": -9.09, "lowest_empty": -1.75}}}}, "precursor_on_the_clean_surfaces": {"bare SiGe": {"cell": "1.22 nm², 72 atoms before the gas, 2×2 k-points and 510 eV", "doubts": ["Scissions were searched for within a row of dimers. One across the trough between two rows is given only if a pose fell that way, and its top might be lower, as one molecule's was by 0.25 eV."], "whole_molecule": {"held_by": "one of its H, which bridges to the face's Si", "shortest_distances_Å": {"its H to the face's Si": 1.76}, "its_most_stretched_bond": "Si–H, by 5%", "binding_energy_eV": {"r²SCAN+rVV10": -0.61, "rev-vdW-DF2": -0.5, "optB88-vdW": -0.56, "HSE06-D3(BJ)": -0.74, "spread": "0.24 eV (39%)"}, "vibrations": "calculated", "desorption": {"log10_prefactor_per_second_at_500_C": 15.2, "log10_rate_constant_per_second": {"r²SCAN+rVV10": [11.7, 12.2, 12.5], "rev-vdW-DF2": [12.6, 13.0, 13.2], "optB88-vdW": [12.1, 12.5, 12.8], "HSE06-D3(BJ)": [10.8, 11.4, 11.8], "spread": [1.8, 1.6, 1.4]}}}, "fastest_reaction_by_r²SCAN+rVV10_at_500_C": {"equation": "SiH₃Me → SiH₂Me* + H*", "doubts": ["Some of these results are doubtful; see the notes after them."], "sort": "scission of its Si–H bond", "lengths_at_its_top_Å": {"Si–H, parting": 2.0, "Si–Ge, forming": 2.92, "H–Si, forming": 1.54}, "barrier_eV": {"r²SCAN+rVV10": 0.44, "rev-vdW-DF2": 0.45, "optB88-vdW": 0.5, "HSE06-D3(BJ)": 0.48, "spread": "0.06 eV (14%)"}, "top_eV": {"r²SCAN+rVV10": -0.18, "rev-vdW-DF2": -0.04, "optB88-vdW": -0.06, "HSE06-D3(BJ)": -0.25, "spread": "0.21 eV (117%)"}, "reaction_energy_eV": {"r²SCAN+rVV10": -1.97, "rev-vdW-DF2": -1.61, "optB88-vdW": -1.67, "HSE06-D3(BJ)": -2.04, "spread": "0.43 eV (22%)"}, "vibrations": "calculated", "log10_prefactor_per_second_at_500_C": 12.7, "notes_on_the_results": {"doubts": ["By r²SCAN+rVV10 at 500 °C its product mostly falls back, so its rate rests on the assumed further step, and would be higher if that is quicker."]}}, "log10_rate_of_the_fastest_reaction_per_site_per_second": {"r²SCAN+rVV10": [2.2, 0.9, -0.5], "rev-vdW-DF2": [0.0, -1.5, -2.6], "optB88-vdW": [0.5, -1.0, -2.2], "HSE06-D3(BJ)": [2.7, 1.4, 0.0], "spread": [2.7, 2.9, 2.6]}}, "SiO₂": {"cell": "1.45 nm², 101 atoms before the gas, 1×1 k-points and 540 eV", "whole_molecule": {"held_by": "no bond or hydrogen bond, going by distances", "shortest_distances_Å": {"its H to the face's H": 2.08}, "bader_charge_of_the_bound_molecule_e": 0.02, "binding_energy_eV": {"r²SCAN+rVV10": -0.48, "rev-vdW-DF2": -0.48, "optB88-vdW": -0.65, "HSE06-D3(BJ)": -0.6, "ωB97M-V": -0.53, "spread": "0.17 eV (35%)"}, "vibrations": "calculated", "desorption": {"log10_prefactor_per_second_at_500_C": 14.6, "log10_rate_constant_per_second": {"r²SCAN+rVV10": [12.2, 12.5, 12.7], "rev-vdW-DF2": [12.2, 12.5, 12.7], "optB88-vdW": [10.9, 11.4, 11.7], "HSE06-D3(BJ)": [11.3, 11.7, 12.0], "ωB97M-V": [11.8, 12.2, 12.4], "spread": [1.3, 1.1, 1.0]}}}, "fastest_reaction_by_r²SCAN+rVV10_at_500_C": {"equation": "O–H* + SiH₃Me → O–SiH₂Me* + H₂", "sort": "exchange of its H with the face's O–H", "lengths_at_its_top_Å": {"O–H, parting": 1.18, "Si–H, parting": 1.72, "H–H, forming": 1.03, "Si–O, forming": 1.84}, "barrier_eV": {"r²SCAN+rVV10": 1.49, "rev-vdW-DF2": 1.5, "optB88-vdW": 1.56, "HSE06-D3(BJ)": 1.64, "ωB97M-V": 1.78, "spread": "0.29 eV (19%)"}, "top_eV": {"r²SCAN+rVV10": 1.01, "rev-vdW-DF2": 1.02, "optB88-vdW": 0.91, "HSE06-D3(BJ)": 1.05, "ωB97M-V": 1.25, "spread": "0.34 eV (34%)"}, "reaction_energy_with_the_by_product_in_the_gas_eV": {"r²SCAN+rVV10": -1.1, "rev-vdW-DF2": -1.08, "optB88-vdW": -1.28, "HSE06-D3(BJ)": -1.07, "ωB97M-V": -1.13, "spread": "0.21 eV (19%)"}, "desorption_barrier_of_the_by_product_eV": {"r²SCAN+rVV10": 0.04, "rev-vdW-DF2": 0.05, "optB88-vdW": 0.07, "HSE06-D3(BJ)": 0.06, "ωB97M-V": 0.05, "spread": "0.03 eV"}, "vibrations": "calculated", "log10_prefactor_per_second_at_500_C": 10.8}, "log10_rate_of_the_fastest_reaction_per_site_per_second": {"r²SCAN+rVV10": [-6.8, -5.9, -5.2], "rev-vdW-DF2": [-6.9, -5.9, -5.2], "optB88-vdW": [-6.0, -5.2, -4.5], "HSE06-D3(BJ)": [-7.1, -6.1, -5.4], "ωB97M-V": [-8.6, -7.5, -6.5], "spread": [2.6, 2.3, 2.0]}}}, "comparison": {"about": "These are calculated steps on ideal slabs, and no forecast of whether or where a film grows, even where the methods agree. A rule that we built on such steps called 22 of 50 published cases of selective deposition rightly (44%), where always saying “no selectivity” gets 25. What follows comes from the same states as the rates above. The precursor's uptake is how often an empty site gains it for at least a second. Where the bound molecule stays that long, every collision is assumed to count, less any that a calculated saddle before that state turns back. Otherwise it's the collisions times the chance of its likeliest reaction that leaves its central atom there. It has a range where a product can fall back or carry that atom off, or where the whole molecule, if it ignored its neighbours, would fill most sites but leaves within a second, as the further step that uses that state up takes a second or no time. Where r²SCAN+rVV10 has a by-product leave within that second, its calculated exit is the further step, and gives no range.", "log10_of_the_precursor's_uptake_on_bare SiGe_over_that_on_SiO₂": {"r²SCAN+rVV10": [9.0, "6.8 to 8.1", "4.7 to 7.3"], "rev-vdW-DF2": ["6.9 to 8.2", "4.5 to 7.3", "2.6 to 6.6"], "optB88-vdW": [6.5, "4.2 to 6.7", "2.4 to 6.1"], "HSE06-D3(BJ)": [9.8, "7.5 to 8.8", "5.3 to 8.0"], "spread": [3.3, 3.3, 2.9]}, "at_500_C": "By r²SCAN+rVV10, on bare SiGe the precursor is taken up by reacting (SiH₃Me → SiH₂Me* + H*), at about 10^1 s⁻¹, or at about 10^2 s⁻¹ if that product, which can fall back, is used up at once. On SiO₂ the precursor is taken up by reacting (O–H* + SiH₃Me → O–SiH₂Me* + H₂), at about 10^-6 s⁻¹. Its calculated uptake is at least tenfold faster on bare SiGe by all 4 methods."}, "run_times": {"about": "Measured hours of all the calculations that this pair draws on, most of which other records share. A card is a GPU.", "programs": ["dft", "dft", "PET-MAD-S 1.6.0", "simple-dftd3 1.7"], "r²SCAN+rVV10": {"core_hours": 87.04}, "rev-vdW-DF2": {"core_hours": 4.99}, "optB88-vdW": {"core_hours": 5.76}, "HSE06-D3(BJ)": {"core_hours": 19.75}, "ωB97M-V": {"core_hours": 15.55, "card_hours": 0.01}, "searches, and other runs": {"core_hours": 33.56, "card_hours": 0.05}}}